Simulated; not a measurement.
{"formula": "ZnIn2CrO6", "space_group": "P1", "property": "Bader charges", "method": {"name": "r²SCAN+U (U = 1 eV on Cr), with Bader's analysis of the density", "program": "our DFT code", "known_error": "In our tests on over 100 crystals, our DFT code's and VASP's mean charges of an element differed by 0.01 e in the median, and by about 0.3 e at most, in perchlorates, where our DFT code's match a calculation with all the electrons."}, "notes": ["Sites are numbered by element in the order of the structure's list, and are given only where an element's atoms differ by 0.05 e or more.", "A Bader charge is not an oxidation state: in a salt it's usually smaller, and in an alloy it also counts how the atoms share the space.", "Our own script averages the atoms' charges, and gives any maximum of the density on a bond between two like atoms of a non-metal or metalloid to those atoms.", "The remaining notes are on the crystal's structure and ground state.", "r²SCAN+U can choose the wrong magnetic order, or give one to a crystal that really has none."], "structure": {"cell": {"a": 5.222, "b": 5.298, "c": 5.549, "alpha": 117.96, "beta": 90.87, "gamma": 119.04}, "sites": [["Zn", "1a", 0, 0, 0], ["In", "1a", 0.2329, 0.4644, 0.6732], ["In", "1a", 0.7437, 0.4678, 0.185], ["Cr", "1a", 0.5258, 0.0393, 0.549], ["O", "1a", 0.1799, 0.9579, 0.3493], ["O", "1a", 0.3216, 0.9576, 0.8336], ["O", "1a", 0.4456, 0.6095, 0.37], ["O", "1a", 0.6406, 0.5238, 0.8294], ["O", "1a", 0.803, 0.2002, 0.3424], ["O", "1a", 0.9044, 0.2229, 0.8379]], "relaxed_in": "r²SCAN+U (U = 1 eV on Cr)", "starting_structure": "a calculated one from the Alexandria database"}, "values": {"mean_charges_e": {"Zn": 1.36, "In": 1.97, "Cr": 2.07, "O": -1.23}, "charges_of_unlike_sites_e": {"O1": -1.2, "O2": -1.26, "O3": -1.16, "O4": -1.26, "O5": -1.25, "O6": -1.24}, "mean_basin_volumes_Å3": {"Zn": 9.3, "In": 11.8, "Cr": 7.0, "O": 12.1}}, "ground_state": {"method": "r²SCAN+U", "program": "our DFT code", "energy_above_hull_meV_per_atom": 93, "magnetic_order": "ferromagnetic"}, "notes_on_the_results": {"notes": ["The remaining notes are on the crystal's structure and ground state.", "In our tests on oxides of tetravalent or pentavalent Cr, so narrow a gap in r²SCAN with a U was typically a quarter of HSE06's. So it may be several times too narrow, though the only one that we could set against measurement was too wide."]}, "run_times": {"this_property": ["Our DFT code, r²SCAN+U single point with Bader charges (10 atoms, 384 k-points, spin-polarised): 45 s on 16 vCPUs (AMD EPYC)."]}}